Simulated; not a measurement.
{"formula": "Bi3Sb", "space_group": "R3m", "property": "optical response and colour of a metal", "method": {"name": "r²SCAN+rVV10", "program": "dft", "known_error": "In our tests on 21 metals, its reflectance near 633 nm missed the measured one by 4 percentage points in the median, but by 19 to 28 in copper, TiN and AuAl₂, and in an earlier test by 38 in VN."}, "notes": ["The spectrum is that of independent particles, without local fields or spin–orbit coupling. The free electrons' damping isn't calculated, but taken as 0.1 eV. The transitions between bands are smeared by 0.1 eV, and their lifetimes, which would smooth peaks and dips, are left out.", "A reflectance is a flat surface's at normal incidence, and the colour is that of its mirror reflection in daylight. They and ε are means over polarisations. The film is free-standing and has that mean ε, and the sunlight is AM1.5G. The sphere is far smaller than the wavelength, and a value for a range is a mean over photon energy.", "Local fields would change ε most for light polarised perpendicular to its layers."], "caution": "Some of these results are doubtful; see the notes after them.", "values": {"unscreened_plasma_energy_of_free_electrons_eV": null, "polarisation_of_plasmon_and_onset": "none, as they are those of the mean ε", "lowest_plasmon_eV": null, "interband_onset_eV": null, "reflectance_percent": {"450 nm": 81, "550 nm": 80, "633 nm": 75, "650 nm": 74}, "permittivity_at_633_nm": {"ε1": -19, "ε2": 51}, "interband_ε2": {"0.5 eV": 105, "0.75 eV": 74, "1 eV": 69, "1.25 eV": 68, "1.5 eV": 62, "2 eV": 49, "3 eV": 8.5, "5 eV": 3.2}, "plasmonic_quality_−ε1/ε2_at_633_nm": 0.37, "colour_CIELAB": {"L*": 91, "a*": -2, "b*": -1, "C*": 2}, "sunlight_absorbed_by_an_opaque_piece_percent": 26, "daylight_through_a_10_nm_film_percent": 9, "width_of_hyperbolic_range_eV": 0.0, "absorption_of_a_small_sphere_in_water_um2_per_um3": {"400 to 700 nm": 6.8, "700 to 1350 nm": 2.0}, "mean_interband_ε2_from_800_to_2500_nm": 73}, "structure": {"cell": {"a": 4.476, "c": 23.738}, "sites": [["Bi", "3a", 0, 0, 0], ["Bi", "3a", 0, 0, 0.2307], ["Bi", "3a", 0, 0, 0.4951], ["Sb", "3a", 0, 0, 0.7316]], "relaxed_in": "r²SCAN+rVV10", "starting_structure": "a calculated one from the Materials Project"}, "ground_state": {"method": "r²SCAN+rVV10", "program": "dft", "energy_above_hull_meV_per_atom": 9, "magnetic_order": "none"}, "notes_on_the_results": {"notes": ["In this method it is a semimetal, whose few free carriers depend on how the Fermi level is smeared. Their plasma energy comes out about 1.3 eV (1.3 across c and 1.4 along c), which is too rough to count as a value, and the plasmon gets none either.", "Up to 8 eV, the mean ε₂ of the transitions between bands has local peaks of 108 at 0.4 eV, 5.7 at 5.6 eV and 4.4 at 7.1 eV. It is already over 1 at 0.3 eV, the lowest energy that is looked at, so no onset is given.", "At 633 nm, depending on the polarisation, it reflects 77% across c and 72% along c, a contrast of 5 points.", "Between 0.5 and 5 eV, a small sphere of it in water absorbs with its most prominent peak at 4.68 eV, where its cross-section for each volume is 167 μm² per μm³ and ε is −3.6 + 2.7i for the polarisation that absorbs most. The sphere's plasmon needs ε₁ near −3.5 and a small ε₂.", "From 1.26 eV to 1.94 eV, ε₁ is negative for one polarisation and positive for another, and that is the widest of several such stretches. But to count as hyperbolic it has to be larger in size than ε₂ in both, and no such range is 0.05 eV wide. Within that stretch it comes nearest at 1.64 eV, where ε is −23 + 56i across c and 22 + 53i along c.", "The remaining notes are on the crystal's structure and ground state.", "The ground state's bands, in r²SCAN+rVV10, touch or overlap only slightly, and that functional can close a real gap."]}, "run_times": {"this_property": ["r²SCAN+rVV10 single point with independent-particle optics (4 atoms, 256 k-points, 69 bands, k·p interpolation between the k-points): 44 s on 4 vCPUs (AMD EPYC)."]}}